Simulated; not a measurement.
{"formula": "Cu7Sn", "space_group": "Fm-3m", "property": "Bader charges", "method": {"name": "r²SCAN, with Bader's analysis of the density", "program": "our DFT code", "known_error": "In our tests on over 100 crystals, our DFT code's and VASP's mean charges of an element differed by 0.01 e in the median, and by about 0.3 e at most, in perchlorates, where our DFT code's match a calculation with all the electrons."}, "notes": ["Sites are numbered by element in the order of the structure's list, and are given only where an element's atoms differ by 0.05 e or more.", "A Bader charge is not an oxidation state: in a salt it's usually smaller, and in an alloy it also counts how the atoms share the space.", "Our own script averages the atoms' charges, and gives any maximum of the density on a bond between two like atoms of a non-metal or metalloid to those atoms.", "Electrons between the atoms, as in an electride, count as an atom's unless the density has a maximum there.", "The values leave out spin–orbit coupling.", "The remaining notes are on the crystal's structure and ground state.", "r²SCAN puts grey tin, the reference for Sn, about 0.1 eV per atom too far below white tin, the metal (against the real difference in Mehl et al., arXiv:2010.07168). So a metal's formation energy can be about 0.1 eV too high for each Sn atom, as our fit to measured intermetallics also finds, with a wide scatter. That changes its energy above the hull only where elemental Sn is a competing phase."], "structure": {"cell": {"a": 7.421}, "sites": [["Cu", "4a", 0, 0, 0], ["Cu", "24d", 0, 0.25, 0.25], ["Sn", "4b", 0.5, 0.5, 0.5]], "relaxed_in": "r²SCAN", "starting_structure": "a guess, made by putting other elements into a known structure and scaling its cell"}, "values": {"mean_charges_e": {"Cu": -0.04, "Sn": 0.31}, "charges_of_unlike_sites_e": {"Cu1": 0.0, "Cu2": -0.05}, "mean_basin_volumes_Å3": {"Cu": 12.3, "Sn": 16.2}}, "ground_state": {"method": "r²SCAN", "program": "our DFT code", "energy_above_hull_meV_per_atom": 59, "magnetic_order": "none"}, "run_times": {"this_property": ["Our DFT code, r²SCAN single point with Bader charges (8 atoms, 1,024 k-points): 16 s on 4 vCPUs (AMD EPYC)."]}}